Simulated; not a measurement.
{"formula": "C6H11N2O4P", "space_group": "C222_1", "property": "band gap", "method": {"name": "HSE06, without phonons or spin–orbit coupling, but for the values that name the coupling", "program": "dft", "known_error": "In our tests on crystals of molecules or rare-gas atoms, HSE06's gap was 2 to 4.6 eV narrower than our G₀W₀'s and 3.8 narrower than one measured band gap, though 0.3 above one edge of absorption."}, "notes": ["HSE06's band edges were sought on its k-mesh, at points where the ground state's bands lie at or near their edges, and where its own levels pointed to a narrower gap. So a place that symmetry doesn't fix is usually taken from those bands, and is only rough.", "Coordinates of k are in the reciprocal axes of the conventional cell."], "structure": {"cell": {"a": 6.039, "b": 7.397, "c": 19.107}, "sites": [["C", "8c", 0.0009, 0.1928, 0.0543], ["C", "8c", 0.0559, 0.1082, 0.1249], ["C", "8c", 0.2206, 0.3319, 0.6516], ["H", "4b", 0, 0.4452, 0.25], ["H", "8c", 0.0035, 0.3401, 0.4417], ["H", "8c", 0.0634, 0.0396, 0.8806], ["H", "8c", 0.1232, 0.1532, 0.0153], ["H", "8c", 0.1611, 0.1451, 0.4628], ["H", "8c", 0.2623, 0.1479, 0.3295], ["P", "4b", 0, 0.2566, 0.25], ["O", "8c", 0.0458, 0.3571, 0.6214], ["O", "8c", 0.2345, 0.2478, 0.7125], ["N", "8c", 0.0971, 0.16, 0.3205]], "relaxed_in": "r²SCAN+rVV10", "starting_structure": "a measured one from the Crystallography Open Database"}, "values": {"band_gap_eV": 6.26, "gap_type": "indirect", "valence_top_at": "near k = (0.33, 0.67, 0)", "conduction_bottom_at": "Γ", "least_direct_gap_eV": 6.33, "least_direct_gap_at": "zone-boundary point k = (0, 1, 0)", "band_gap_with_spin_orbit_eV": 6.26}, "ground_state": {"method": "r²SCAN+rVV10", "program": "dft", "energy_above_hull_meV_per_atom": 243, "band_gap_eV": 5.05, "magnetic_order": "none"}, "notes_on_the_results": {"notes": ["Spin–orbit coupling doesn't change the gap in r²SCAN on this structure, and so is taken not to change HSE06's.", "The remaining notes are on the crystal's structure and ground state.", "Its volume ends 8% smaller than in the measured structure from which it began. The calculation leaves out thermal and zero-point expansion.", "Another structure of this formula, in space group Pnma, made of separate C₆H₉N₂ and H₂PO₄ groups, lies 125 meV per atom below the crystal."]}, "run_times": {"this_property": ["HSE06 single point with band energies (48 atoms, 15 k-points, bands at 7 k-points): 79 s on 16 vCPUs (Intel Xeon).", "r²SCAN single point (48 atoms, 24 k-points): 29 s on 4 vCPUs (Intel Xeon).", "r²SCAN single point (48 atoms, 98 k-points): 27 s on 16 vCPUs (Intel Xeon).", "r²SCAN single point with band energies, 2 runs (48 atoms, 24 k-points): 14 s (bands at 24 k-points) and 19 s (bands at 44 k-points) on 16 vCPUs (Intel Xeon).", "r²SCAN+SOC single point with band energies (48 atoms, 24 k-points, with a search for the band edges over many further k-points): 72 s on 16 vCPUs (AMD EPYC).", "Together these used 58 vCPU-minutes.", "Of these, the runs added for a study of the band edges with spin–orbit coupling (methods run: r²SCAN, r²SCAN+SOC) used 37 vCPU-minutes.", "A calculation may also rest on runs that weren't added for it."]}}